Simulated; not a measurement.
{"formula": "Ta5Mn4Rh", "space_group": "P4/mmm", "property": "magnetic ground state among collinear orders", "method": {"name": "r²SCAN", "program": "dft", "known_error": "On metals with no moment on V to Ni or in an f shell in our tests, it told rightly whether a magnet has a net moment or is an antiferromagnet in 4 of 7, gave moments to 7 of 18 that have no magnetic order, and made weak magnets' moments several times too large. Its competing phases and elements may have used any of our builds. Put on one zero, their energies agreed within 0.13 meV per atom in nine of ten, but about one magnetic run in fifty ended in another state."}, "notes": ["The moments are spins alone, and a site's is that within a sphere whose radius is about 0.4 of its atom's shortest bond.", "A label such as Ta3 counts that element's sites, in the structure's order.", "The values with spin–orbit coupling rest on a further run, with no atom moved and the spins started along c. All the others leave it out.", "The magnetic orders were compared without spin–orbit coupling, which is strong on Rh, and can change which is lowest."], "caution": "Some of these results are doubtful; see the notes after them.", "values": {"magnetic_order": "ferromagnetic", "kind_of_order_is_decided_in_this_method": false, "net_moment_μB_per_formula_unit": 0.77, "magnetisation_T": 0.062, "site_moments_μB": {"Ta3": 0.07, "Mn2": 0.08, "Rh": 0.44}, "spin_polarisation_at_fermi_level_percent": -11, "with_spin_orbit": {"sizes_of_spin_moments_μB": {"Rh": 0.43}, "net_spin_moment_μB_per_formula_unit": 0.73}, "without_it_on_the_same_k_points": {"sizes_of_spin_moments_μB": {"Rh": 0.42}, "net_spin_moment_μB_per_formula_unit": 0.72}, "list_of_orders": [{"order": "spins opposed in none of the Rh–Rh pairs at 3.04 Å and all at 15.65 Å", "energy_meV_per_magnetic_atom": -1.0}, {"order": "parallel spins", "energy_meV_per_magnetic_atom": 0}, {"order": "spins opposed in all of the Rh–Rh pairs at 3.04 Å and none at 15.65 Å", "energy_meV_per_magnetic_atom": 2.9}, {"order": "spins opposed in all of the Rh–Rh pairs at 3.04 Å and all at 15.65 Å", "energy_meV_per_magnetic_atom": 3.6}]}, "structure": {"cell": {"a": 3.042, "c": 15.653}, "sites": [["Ta", "1a", 0, 0, 0], ["Ta", "2g", 0, 0, 0.1942], ["Ta", "2g", 0, 0, 0.388], ["Mn", "2h", 0.5, 0.5, 0.0973], ["Mn", "2h", 0.5, 0.5, 0.293], ["Rh", "1d", 0.5, 0.5, 0.5]], "relaxed_in": "r²SCAN", "starting_structure": "a calculated one from the Alexandria database"}, "ground_state": {"method": "r²SCAN", "program": "dft", "energy_above_hull_meV_per_atom": 56}, "notes_on_the_results": {"notes": ["By their coarse meshes of k-points, the list's energies can be several meV off.", "The polarisation is averaged over about 0.1 eV, and is negative since it favours the minority spin.", "The magnetic order is undecided, since the lowest states are too close to rank with confidence. One of them has opposed spins and no net moment, and the values are for another. DFT often gives a metal weak moments that the real one lacks, so this one's may not be real.", "No state is clearly lower than this one, of those found from 21 collinear starts. The list's distances and energies, per Rh, are from rougher runs with fewer k-points, on the structure relaxed from parallel spins. With the full k-points, and relaxed only where that promised a gain, the best other state lies 0.3 meV per Rh lower. That is so slight that parallel spins are shown by convention. The list leaves out further states, from +5.6 up."]}}